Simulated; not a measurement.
{"formula": "Cs4Fe3F10", "space_group": "Cmce", "property": "orbital make-up of the electronic states", "method": {"name": "r²SCAN+U (U = 2.5 eV on Fe), with Löwdin's projections of the states", "program": "our DFT code", "known_error": "In our tests on eleven compounds of Cr to Ni, VASP's U, which acts on other orbitals than our DFT code's, gave the d states 1 to 9 points more of the valence edge, in one made the lowest empty state another band's, and moved the d states' centre up by up to 0.4 eV and the anion's p down by up to 0.6 in the five where those were compared, while another choice of orbitals often changes a share by 10 to 60% of itself."}, "notes": ["Our DFT code projects the states on free atoms' orbitals, made orthogonal by Löwdin's method, and our own script averages over energy, so counts and shares are approximate.", "A shell's centre is the mean energy of the middle 80% of its filled states, over all its element's atoms, and its marks are the means around their 10% and 90% points. Its count includes its share of the bonds, so a formally empty shell has one too.", "What a shell has below the lowest energy that is counted, as in the 2s bands of N, O and F, is left out, so its count can be short.", "Energies are from the valence-band top, and states are counted down to −12 eV, or −17 for Cs 5p. A shell may have gaps between its marks, so its centre is a mean and needn't be a level. Weight in a distant band can pull a mark far out, and the centre too.", "The U lowers the filled states of the shell that it acts on and raises the empty ones, so these figures depend on its size.", "The shares of the highest filled and the lowest empty state are means over any states that are degenerate with them. Those within 0.3 eV can differ, since a flatter band nearby can outweigh that state.", "The rest of the states lies in shells that aren't named, such as most elements' outer s, or in no orbital, as between the atoms. Most metals' empty p shells aren't projected on, so their neighbours' counts and shares take in part of that weight.", "The empty d shell of Cs isn't projected on, so the other atoms' shares take in part of that weight.", "These states are calculated without spin–orbit coupling, which would split Cs 5p.", "The remaining notes are on the crystal's structure and ground state.", "In our tests on five chlorides and bromides, the gap in r²SCAN with a U was up to 1.5 eV too narrow. We have tested no fluoride, whose gap may be several eV too narrow.", "r²SCAN+U can choose the wrong magnetic order, or give one to a crystal that really has none."], "caution": "The crystal's structure or ground state is in some doubt; see the notes after the results.", "values": {"filled_shells": {"Cs 5p": {"electrons_per_atom": 6.0, "centre_eV": -8.08, "lower_mark_eV": -8.4, "upper_mark_eV": -6.8}, "Fe 3d": {"electrons_per_atom": 6.2, "centre_eV": -3.33, "lower_mark_eV": -6.3, "upper_mark_eV": -0.3}, "F 2p": {"electrons_per_atom": 5.8, "centre_eV": -4.71, "lower_mark_eV": -6.4, "upper_mark_eV": -3.3}}, "shares_within_0.3_eV_of_the_valence_band_top_percent": {"Fe 3d": 92, "F 2p": 7, "the rest": 1}, "shares_within_0.3_eV_of_the_conduction_band_bottom_percent": {"Fe 3d": 92, "F 2p": 4, "the rest": 5}, "shares_of_the_highest_filled_state_percent": {"Fe 3d": 92, "F 2p": 8, "the rest": 1}, "shares_of_the_lowest_empty_state_percent": {"Fe 3d": 85, "F 2p": 3, "the rest": 11}}, "structure": {"cell": {"a": 6.27, "b": 14.471, "c": 14.219}, "sites": [["Cs", "8f", 0, 0.0385, 0.3613], ["Cs", "8f", 0, 0.2446, 0.1053], ["Fe", "4a", 0, 0, 0], ["Fe", "8f", 0, 0.1252, 0.8468], ["F", "8e", 0.25, 0.3787, 0.25], ["F", "8f", 0, 0.019, 0.1486], ["F", "8f", 0, 0.2423, 0.366], ["F", "16g", 0.2167, 0.101, 0.9657]], "relaxed_in": "r²SCAN+U (U = 2.5 eV on Fe)", "starting_structure": "a measured one from the Crystallography Open Database"}, "ground_state": {"method": "r²SCAN+U", "program": "our DFT code", "energy_above_hull_meV_per_atom": 8, "magnetic_order": "antiferromagnetic"}, "notes_on_the_results": {"notes": ["The highest energy at which Cs 5p holds most of the states is −7.71 eV, and the next band begins 0.75 eV above that.", "The remaining notes are on the crystal's structure and ground state.", "The electrons with a U may settle in several states, and this is the lowest that a search found in this cell."]}, "run_times": {"this_property": ["Our DFT code, r²SCAN+U single point with density of states (34 atoms, 75 k-points, 400-point k-mesh for the density of states, spin-polarised): 4.9 min on 16 vCPUs (AMD EPYC)."]}}